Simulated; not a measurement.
{"formula": "Ba3AgAs4", "space_group": "Immm", "property": "Bader charges", "method": {"name": "r²SCAN+rVV10, with Bader's analysis of the density", "program": "our DFT code", "known_error": "In our tests on over 100 crystals, our DFT code's and VASP's mean charges of an element differed by 0.01 e in the median, and by about 0.3 e at most, in perchlorates, where our DFT code's match a calculation with all the electrons."}, "notes": ["A Bader charge is not an oxidation state: in a salt it's usually smaller, and in an alloy it also counts how the atoms share the space.", "Our own script averages the atoms' charges, and gives any maximum of the density on a bond between two like atoms of a non-metal or metalloid to those atoms.", "Electrons between the atoms, as in an electride, count as an atom's unless the density has a maximum there."], "values": {"mean_charges_e": {"Ba": 1.31, "Ag": -0.02, "As": -0.98}, "mean_basin_volumes_Å3": {"Ba": 29.7, "Ag": 26.5, "As": 34.0}}, "structure": {"cell": {"a": 4.995, "b": 5.986, "c": 16.822}, "sites": [["Ba", "2a", 0, 0, 0], ["Ba", "4j", 0.5, 0, 0.3083], ["Ag", "2c", 0.5, 0.5, 0], ["As", "8l", 0, 0.2957, 0.38]], "relaxed_in": "r²SCAN+rVV10", "starting_structure": "a calculated one from the Alexandria database"}, "ground_state": {"method": "r²SCAN+rVV10", "program": "our DFT code", "energy_above_hull_meV_per_atom": 105, "magnetic_order": "none"}, "run_times": {"this_property": ["Our DFT code, r²SCAN+rVV10 single point with Bader charges (8 atoms, 392 k-points): 20 s on 16 vCPUs (Intel Xeon)."]}}